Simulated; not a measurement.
{"formula": "CuWO4", "space_group": "P-1", "property": "the elastic constants, and the bulk, shear and Young's moduli", "method": {"name": "small strains, starting from the crystal as relaxed in revPBE", "program": "our DFT code", "run_in": "revPBE", "as_run": ["Our DFT code strained the relaxed crystal, in revPBE."], "by_quantity": ["bulk modulus: revPBE, Hill's mean"], "in_general": "The cell is strained slightly along each independent direction, its atoms are relaxed, and the elastic constants are read from the stresses, in the ground state's own method and magnetic order. The moduli are Hill's means for a dense polycrystal at 0 K. They say how a perfect crystal gives at first, and nothing of when it yields or breaks. Our DFT code, VASP or ABINIT gives the forces and stresses, and our own scripts fit the constants to them. Outside our DFT code they also relax the atoms, and they correct VASP's stress for its cutoff."}, "notes": ["Our DFT code strained the relaxed crystal, in revPBE."], "caution": "Some of these results are doubtful; see the notes after them.", "structure": {"cell": {"a": 5.199, "b": 4.948, "c": 6.552, "alpha": 83.89, "beta": 72.25, "gamma": 81.66}, "sites": [["Cu", "2i", 0.0078, 0.2542, 0.346], ["W", "2i", 0.4771, 0.2682, 0.8433], ["O", "2i", 0.2307, 0.8965, 0.3765], ["O", "2i", 0.2725, 0.4612, 0.6926], ["O", "2i", 0.2914, 0.9786, 0.9453], ["O", "2i", 0.2966, 0.435, 0.1309]], "relaxed_in": "revPBE", "starting_structure": "a measured one from the Crystallography Open Database"}, "values": {"bulk_modulus_in_GPa": 53, "shear_modulus_in_GPa": 28, "Young's_modulus_in_GPa": 72}, "notes_on_the_results": {"notes": ["Elastic constants in GPa (atoms relaxed under strains of about 1%, x along a and y in the plane of a and b): C₁₁ = 115, C₁₂ = 71.9, C₁₃ = 67.8, C₂₂ = 187, C₂₃ = 68.5, C₃₃ = 137, C₄₄ = 53.7, C₅₅ = 39.6, C₆₆ = 52.4, C₁₄ = −7.2, C₁₅ = −43.1, C₁₆ = −40.1, C₂₄ = −24.1, C₂₅ = −7.2, C₂₆ = −42.6, C₃₄ = −40.7, C₃₅ = −48.3, C₃₆ = −14.0, C₄₅ = −0.8, C₄₆ = 2.3, C₅₆ = −5.1.", "A polycrystal, by Hill's mean: bulk modulus 53.2 GPa, shear modulus 28.2 GPa, Young's modulus 72.0 GPa, Poisson's ratio 0.27. The crystal is so anisotropic that the mean is only a rough guide, since Reuss's and Voigt's bounds put the bulk modulus between 11.4 and 95.1 GPa and the shear modulus between 11.9 and 44.6 GPa."]}, "run_times": {"this_calculation": ["Our DFT code, revPBE relaxation in a fixed cell for the elastic constants, 13 runs (24 atoms, 196 k-points, spin-polarised): from 53 s (4 steps) to 4.8 min (6 steps) on 16 vCPUs, summing to 22 min."]}}